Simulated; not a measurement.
{"formula": "MgCuAs", "space_group": "P4/nmm", "property": "Seebeck coefficient against doping and temperature", "of": {"carriers": "electrons"}, "method": {"name": "Boltzmann equation at a constant relaxation time, on r²SCAN's bands with spin–orbit coupling", "program": "The DFT code and BoltzTraP2 26.3.1", "known_error": "In our tests on six undoped semimetals at 300 K, it had the wrong sign in four, and missed the measured coefficients by 9 to 177 μV/K. In later tests with the DFT code on ScAs and WSi₂, whose bands overlap by over 1 eV, it had the right signs, and missed their small coefficients by up to 7 μV/K. In our tests on 18 doped crystals with gaps under 1 eV in r²SCAN, it missed 76 measured coefficients by 24 μV/K in the median, and nine in ten by under 100."}, "notes": ["The undoped values hang on the gap, and the coefficient above all on the assumption that electrons and holes have the same relaxation time.", "Each mass is that of one parabolic band with as many electrons and the same conductivity or Seebeck coefficient. Those are of the electrons alone, and count the undoped crystal's own among them.", "The values without an axis are for grains of all orientations side by side.", "While one sign of carrier conducts, the coefficient depends on how the relaxation time changes with energy, and not on its length. The second set of values has scattering in proportion to the density of states, which in doped crystals missed measurements by more, nearly always falling short, and sometimes had the wrong sign.", "Doping only moves the Fermi level in the static crystal's bands, which is crude at 10²¹ per cm³. Phonon drag and polarons are left out, and whether the crystal can be so doped or so heated isn't calculated.", "The remaining notes are on the crystal's structure and ground state.", "A real form can lie above another if it is made at high pressure or temperature. DFT can also misrank two forms, as r²SCAN puts rutile above anatase, and hcp Co above bcc."], "caution": "Some of these results are doubtful; see the notes after them.", "values": {"net_doping_per_cm3": [1e+18, 1e+19, 1e+20, 1e+21], "seebeck_coefficient_microvolt_per_K": {"300 K": [41, -210, -110, -36], "600 K": [65, 12, -159, -70], "900 K": [48, 30, -115, -104]}, "seebeck_coefficient_with_scattering_by_density_of_states_microvolt_per_K": {"300 K": [95, 20, -75, -19], "600 K": [59, 43, -81, -37], "900 K": [47, 39, -39, -53]}, "seebeck_coefficient_by_axis_microvolt_per_K": {"a": {"300 K": [97, -193, -116, -36], "600 K": [97, 47, -160, -70], "900 K": [75, 57, -100, -104]}, "c": {"300 K": [-104, -237, -99, -36], "600 K": [-29, -78, -158, -71], "900 K": [-31, -48, -149, -106]}}, "conductivity_over_relaxation_time_1e18_per_ohm_m_s": {"300 K": [0.46, 0.76, 6.4, 59], "600 K": [3.2, 3.1, 6.7, 60], "900 K": [7.7, 7.6, 9.0, 60]}, "conductivity_over_relaxation_time_by_axis_1e18_per_ohm_m_s": {"a": {"300 K": [0.5, 0.7, 6.1, 62], "600 K": [3.5, 3.3, 6.6, 63], "900 K": [8.7, 8.5, 9.4, 63]}, "c": {"300 K": [0.38, 0.88, 7.1, 53], "600 K": [2.4, 2.5, 6.8, 54], "900 K": [5.7, 5.8, 8.2, 55]}}, "undoped_seebeck_coefficient_microvolt_per_K": {"300 K": 96, "600 K": 70, "900 K": 50}, "undoped_seebeck_coefficient_with_scattering_by_density_of_states_microvolt_per_K": {"300 K": 92, "600 K": 61, "900 K": 48}, "undoped_seebeck_coefficient_by_axis_microvolt_per_K": {"a": {"300 K": 145, "600 K": 102, "900 K": 76}, "c": {"300 K": -48, "600 K": -24, "900 K": -29}}, "undoped_conductivity_over_relaxation_time_1e18_per_ohm_m_s": {"300 K": 0.48, "600 K": 3.2, "900 K": 7.7}, "undoped_conductivity_over_relaxation_time_by_axis_1e18_per_ohm_m_s": {"a": {"300 K": 0.53, "600 K": 3.6, "900 K": 8.7}, "c": {"300 K": 0.37, "600 K": 2.4, "900 K": 5.7}}, "undoped_carriers_of_each_sign_per_cm3": {"300 K": 2.5e+18, "600 K": 1.9e+19, "900 K": 4.9e+19}, "fermi_level_above_the_conduction_band_bottom_eV": {"300 K": [-0.05, -0.02, 0.08, 0.36], "600 K": [-0.06, -0.04, 0.05, 0.36], "900 K": [-0.06, -0.05, 0.02, 0.34]}, "conductivity_mass_in_electron_masses": {"300 K": [0.43, 0.43, 0.44, 0.48], "600 K": [0.44, 0.44, 0.45, 0.47], "900 K": [0.46, 0.46, 0.46, 0.47]}, "seebeck_mass_in_electron_masses": {"300 K": [0.91, 0.91, 0.87, 1.2], "600 K": [0.91, 0.91, 0.92, 1.2], "900 K": [0.98, 0.98, 1.0, 1.3]}, "highest_power_factor_over_relaxation_time_1e10_W_per_m_K2_s": {"300 K": 8.0, "600 K": 30, "900 K": 66}, "doping_at_that_power_factor_per_cm3": {"300 K": 7e+19, "600 K": 1e+21, "900 K": 1e+21}, "seebeck_coefficient_at_that_power_factor_microvolt_per_K": {"300 K": -134, "600 K": -70, "900 K": -104}, "with_a_coefficient_of_at_least_100_microvolt_per_K": {"highest_power_factor_over_relaxation_time_1e10_W_per_m_K2_s": {"600 K": 25}, "doping_at_that_power_factor_per_cm3": {"600 K": 4e+20}, "seebeck_coefficient_at_that_power_factor_microvolt_per_K": {"600 K": -101}}, "gap_of_these_bands_eV": 0.06}, "structure": {"origin_choice": 2, "cell": {"a": 3.961, "c": 6.266}, "sites": [["Mg", "2c", 0.25, 0.25, 0.3209], ["Cu", "2a", 0.75, 0.25, 0], ["As", "2c", 0.25, 0.25, 0.7466]], "relaxed_in": "r²SCAN", "starting_structure": "a calculated one from the Materials Project"}, "ground_state": {"method": "r²SCAN", "program": "dft", "energy_above_hull_meV_per_atom": 22, "magnetic_order": "none"}, "notes_on_the_results": {"notes": ["The undoped crystal's own electrons and holes change the coefficient by 10 μV/K or more up to 10¹⁹ per cm³ at 300 K, up to 10²⁰ at 600 K and up to 10²⁰ at 900 K, and the second set's often at heavier doping and lower temperature too. Those values, of which some even have their sign reversed, hang on the gap, and on giving electrons and holes the same relaxation time. r²SCAN usually makes a gap too narrow. HSE06 gives these bands a gap of 0.16 eV.", "The bands have a gap of 0.06 eV, against a gap of 0.12 eV without spin–orbit coupling. A narrow gap or an overlap can change much with the method, and these results with it.", "Within 0.3 eV of their bottom, the conduction bands have minima at Γ (one valley) and at M (one valley, shared by 2 bands). Valleys with a barrier of under 15 meV between them count as one. Where two bands cross, the interpolation can make the crossing look like a valley.", "The sums count the calculated bands' states within 1.2 eV of the band edges, with BoltzTraP2's limit on the Fermi function's argument (fd._FD_XMAX) set to 60. For the second set, our script finds the mean squared velocity at each energy in bins of 0.005 meV, on up to eight randomly shifted k-meshes.", "BoltzTraP2 interpolated the bands from 357 k-points that symmetry leaves distinct, and misses further points near the edges by about 2 meV. As a check, the sums were repeated with those further points in the interpolation, and on a coarser mesh of the interpolated bands, each time with other random shifts. That changes the given tables of Seebeck coefficients and conductivities by 7% or less, with a coefficient's size taken as at least 86 μV/K and at most 500.", "The highest power factor is sought among the dopings of 10¹⁷ to 10²¹ per cm³ that give the coefficient the carriers' own sign, and leave the Fermi level within 0.5 eV of the gap. At 600 and 900 K it is still rising at one of those limits. At 600 K its coefficient is under 100 μV/K in size, so the carriers' own conduction of heat would leave a poor thermoelectric.", "The remaining notes are on the crystal's structure and ground state.", "Another structure of this formula, in space group Pnma, lies 7 meV per atom below the crystal.", "In r²SCAN, a gap as narrow as this crystal's is often half the real one, or less."]}, "run_times": {"this_property": ["r²SCAN+SOC single point with band energies, 4 runs (6 atoms, 192 k-points): from 10 s (bands at 50 k-points) to 14 s (bands at 129 k-points) on 16 vCPUs (AMD EPYC), summing to 47 s.", "BoltzTraP2, band interpolation and Boltzmann transport, 3 runs (6 atoms, 6 bands): from 35 s to 49 s (both of those: 357 irreducible k-points) on 4 vCPUs (AMD EPYC), summing to 2.0 min.", "BoltzTraP2, band interpolation and search for valleys (6 atoms, 6 bands, 357 irreducible k-points): 13 s on 4 vCPUs (AMD EPYC).", "Together these used 21 vCPU-minutes."]}}